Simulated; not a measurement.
{"formula": "MoGe2", "space_group": "I4/mmm", "property": "surface energy and work function", "of": {"face": "(1 0 1)", "termination": "Ge, with Mo at 1.04 Å beneath it as cut"}, "method": {"name": "r²SCAN on a slab", "program": "dft", "known_error": "In our r²SCAN tests, work functions were 0.2 eV too low on average and up to 0.7 (37 faces of 16 crystals), and five elements' mean surface energies within 21% of measurement; compounds' are untested."}, "notes": ["The surface stress is rough: in our test on one face of a metal, it went from 0.8 to 1.9 N/m with the mesh and the thickness.", "The slab is bare and stoichiometric. A learned potential (PET-OMat) chose its cut and starting positions, from which r²SCAN relaxed it. A reconstruction may have been missed, and no other thickness was tried.", "The remaining notes are on the crystal's structure and ground state.", "A real form can lie above another if it is made at high pressure or temperature. DFT can also misrank two forms, as r²SCAN puts rutile above anatase, and hcp Co above bcc."], "values": {"surface_energy_J_per_m2": 1.64, "work_function_eV": 4.94, "tensile_surface_stress_averaged_over_directions_N_per_m": 1.7, "outer_atoms_move_out_from_slab_middle_A": {"Ge": -0.08}}, "structure": {"cell": {"a": 3.319, "c": 8.192}, "sites": [["Mo", "2a", 0, 0, 0], ["Ge", "4e", 0, 0, 0.3383]], "relaxed_in": "r²SCAN", "starting_structure": "a calculated one from the Materials Project", "slab": {"atoms": 15, "thickness_A": 15.4, "surface_cell": {"a": 3.32, "b": 4.72, "gamma": 110.6}}}, "ground_state": {"method": "r²SCAN", "program": "dft", "energy_above_hull_meV_per_atom": 47, "magnetic_order": "none"}, "notes_on_the_results": {"notes": ["The cut breaks 27.3 Mo–Ge (2.69 Å), 20.5 Ge–Ge (2.65 to 2.76 Å) and 6.8 Mo–Mo (3.32 Å) bonds per nm², for the two new faces together.", "The remaining notes are on the crystal's structure and ground state.", "The crystal lies 47 meV per atom above another structure of this formula, a measured one (COD 1528384) in space group Pnma."]}, "run_times": {"this_property": ["The learned potential PET-OMat, screening and relaxations of candidate slabs, 3 runs (at most 112 atoms): from 19 s (1 face) to 39 s (12 faces) on 16 vCPUs, summing to 78 s.", "r²SCAN relaxation in a fixed cell, 3 runs (cell with vacuum): from 13 s (12 atoms, 121 k-points, 4 steps) to 44 s (21 atoms, 64 k-points, 5 steps) on 16 vCPUs (AMD EPYC), summing to 88 s.", "r²SCAN single point, 4 runs: from 13 s (3 atoms, 4,032 k-points) to 29 s (12 atoms, 289 k-points, cell with vacuum) on 4 vCPUs (AMD EPYC), summing to 75 s.", "r²SCAN single point, 2 runs (cell with vacuum): 28 s (21 atoms, 144 k-points) and 41 s (15 atoms, 289 k-points) on 16 vCPUs (Intel Xeon).", "Together these used 68 vCPU-minutes.", "These runs were for 3 cuts of its faces together."]}}